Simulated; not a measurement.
{"series": "Capture at the (+2/+1) level of F_N in wurtzite GaN, alone and with a neighbouring defect", "what_changes": "the neighbour", "about": "These values are gathered from the members' own records, and the series may have further members that aren't given here. A pair of members is compared in the methods that have both. The methods disagree on it if two put it in opposite orders, each by more than any stated margin, and it's otherwise too close to tell if one is within that margin. Signs are counted likewise. A percentage is null where the mean size is within the margin. Agreement between methods doesn't show that they're right.", "quantities": [{"quantity": "the level above the valence band, in eV", "methods_and_checks": ["DFT, in supercells of 120 to 224 sites, with the screened hybrid HSE06, r²SCAN with 1/ε∞ of exact exchange (DD-r²SCAN), the middle-range hybrid HISS and plain r²SCAN. Each has its own band edges and its own curves, along the line between the two charges' minima. A small v is a vacancy. HSE06's levels passed their lab check, missing 55 measured ones, mostly in Si, Ge and GaN, by 0.13 eV on average (10% of the gap), while HISS's and r²SCAN's failed it. HSE06's differences within a host missed by 0.14 eV, nearly their own mean size, its only three in oxides were about 0.4 eV too shallow, and no gate oxide or silicon nitride was checked."], "members": [{"member": "F_N", "note": "+1 is never the stable charge. Its own record has further notes.", "HSE06": 2.9, "DD-r²SCAN": 3.11, "HISS": 3.39, "r²SCAN": 2.29}, {"member": "F_N–v_Ga", "note": "Its own record has further notes. It's outside the gap in r²SCAN.", "HSE06": 0.49, "DD-r²SCAN": 0.8, "HISS": 1.0}, {"member": "F_N–O_N", "note": "+2 is never the stable charge. Its own record has further notes.", "HSE06": 1.92, "DD-r²SCAN": 2.2, "HISS": 2.41, "r²SCAN": 1.35}, {"member": "F_N–F_N", "note": "+1 is never the stable charge. Its own record has further notes. In F_N–F_N(+2), F has left its site. In F_N–F_N(+1), F has left its site.", "HSE06": 2.82, "DD-r²SCAN": 3.0, "HISS": 3.33, "r²SCAN": 2.17}, {"member": "Al_Ga–F_N", "note": "+1 is never the stable charge. Its own record has further notes.", "HSE06": 2.75, "DD-r²SCAN": 2.96, "HISS": 3.24, "r²SCAN": 2.15}, {"member": "F_N–Si_Ga", "note": "+2 is never the stable charge. Its own record has further notes.", "HSE06": 1.9, "DD-r²SCAN": 2.18, "HISS": 2.41}, {"member": "F_N–P_N", "note": "+1 is never the stable charge. Its own record has further notes.", "HSE06": 2.52, "DD-r²SCAN": 2.72, "HISS": 3.0, "r²SCAN": 1.91}, {"member": "F_N–S_N", "note": "+2 is never the stable charge. Its own record has further notes.", "HSE06": 1.56, "DD-r²SCAN": 1.81, "HISS": 1.97}, {"member": "F_N–Sc_Ga", "note": "+1 is never the stable charge. Its own record has further notes.", "HSE06": 2.74, "DD-r²SCAN": 2.91, "HISS": 3.17, "r²SCAN": 2.12}, {"member": "F_N–Mn_Ga", "HSE06": 0.72, "DD-r²SCAN": 0.86, "HISS": 0.77, "r²SCAN": 0.55}, {"member": "F_N–Fe_Ga", "note": "Its own record has further notes.", "HSE06": 1.07, "DD-r²SCAN": 1.35, "HISS": 1.15, "r²SCAN": 0.74}, {"member": "F_N–Ge_Ga", "note": "+2 is never the stable charge. Its own record has further notes.", "DD-r²SCAN": 1.69, "HISS": 1.87}, {"member": "As_N–F_N", "note": "+1 is never the stable charge. Its own record has further notes.", "HSE06": 2.44, "DD-r²SCAN": 2.63, "HISS": 2.91, "r²SCAN": 1.82}, {"member": "F_N–In_Ga", "note": "+1 is never the stable charge.", "HSE06": 2.53, "DD-r²SCAN": 2.77, "HISS": 3.03, "r²SCAN": 1.94}, {"member": "F_N–Sn_Ga", "note": "+2 is never the stable charge.", "HSE06": 1.16, "HISS": 1.58, "r²SCAN": 0.64}]}, {"quantity": "the mean of the two charges' relaxation energies, in eV", "methods_and_checks": ["DFT, in supercells of 120 to 224 sites, with the screened hybrid HSE06, r²SCAN with 1/ε∞ of exact exchange (DD-r²SCAN), the middle-range hybrid HISS and plain r²SCAN. Each has its own band edges and its own curves, along the line between the two charges' minima. A small v is a vacancy. These missed their lab check: 20 in HSE06, mostly in GaN, were too large by 0.17 eV on average (53% of their mean), as an offset and not a factor, though changes within a host were good to 28%."], "members": [{"member": "F_N", "note": "+1 is never the stable charge. Its own record has further notes. HSE06's, DD-r²SCAN's, HISS's and r²SCAN's rest on an extended curve."}, {"member": "F_N–v_Ga", "note": "Its own record has further notes. In HSE06, DD-r²SCAN and HISS F_N–v_Ga(+1) changes its electronic state on the way to the conduction band, probably as its remaining hole hops to the carrier's atom."}, {"member": "F_N–O_N", "note": "+2 is never the stable charge. Its own record has further notes.", "HISS": 1.09}, {"member": "F_N–F_N", "note": "+1 is never the stable charge. Its own record has further notes. In F_N–F_N(+2), F has left its site. In F_N–F_N(+1), F has left its site. HSE06's, DD-r²SCAN's, HISS's and r²SCAN's rest on an extended curve.", "HSE06": 1.16}, {"member": "Al_Ga–F_N", "note": "+1 is never the stable charge. Its own record has further notes. HSE06's, DD-r²SCAN's, HISS's and r²SCAN's rest on an extended curve."}, {"member": "F_N–Si_Ga", "note": "+2 is never the stable charge. Its own record has further notes.", "HISS": 1.09}, {"member": "F_N–P_N", "note": "+1 is never the stable charge. Its own record has further notes. HSE06's, DD-r²SCAN's, HISS's and r²SCAN's rest on an extended curve."}, {"member": "F_N–S_N", "note": "+2 is never the stable charge. Its own record has further notes.", "DD-r²SCAN": 1.09, "r²SCAN": 0.97}, {"member": "F_N–Sc_Ga", "note": "+1 is never the stable charge. Its own record has further notes. HSE06's, DD-r²SCAN's, HISS's and r²SCAN's rest on an extended curve."}, {"member": "F_N–Mn_Ga", "HSE06": 0.74, "HISS": 0.81}, {"member": "F_N–Fe_Ga", "note": "Its own record has further notes.", "HSE06": 0.82, "DD-r²SCAN": 0.86, "r²SCAN": 0.8}, {"member": "F_N–Ge_Ga", "note": "+2 is never the stable charge. Its own record has further notes.", "HSE06": 1.0, "HISS": 1.1, "r²SCAN": 0.92}, {"member": "As_N–F_N", "note": "+1 is never the stable charge. Its own record has further notes. HSE06's, DD-r²SCAN's, HISS's and r²SCAN's rest on an extended curve.", "HISS": 1.53}, {"member": "F_N–In_Ga", "note": "+1 is never the stable charge. HSE06's, DD-r²SCAN's, HISS's and r²SCAN's rest on an extended curve.", "HSE06": 0.96}, {"member": "F_N–Sn_Ga", "note": "+2 is never the stable charge.", "HSE06": 0.89, "r²SCAN": 0.82}]}, {"quantity": "the classical barrier to capturing an electron, in eV, where the level is in the gap and the curves give one under 2.5", "methods_and_checks": ["DFT, in supercells of 120 to 224 sites, with the screened hybrid HSE06, r²SCAN with 1/ε∞ of exact exchange (DD-r²SCAN), the middle-range hybrid HISS and plain r²SCAN. Each has its own band edges and its own curves, along the line between the two charges' minima. A small v is a vacancy. These missed their lab check: half of 16 in HSE06 were 0.12 to 2.3 eV where the measured activation energy is under 0.09, so a high one doesn't show that the real capture is slow."], "members": [{"member": "F_N", "note": "+1 is never the stable charge. Its own record has further notes. HSE06's, DD-r²SCAN's, HISS's and r²SCAN's rest on an extended curve.", "HSE06": 0.09, "DD-r²SCAN": 0.06, "HISS": 0.06}, {"member": "F_N–v_Ga", "note": "Its own record has further notes. HSE06's is 1.7 to over 2.5, by whether the extension is straight or follows the carrier's eigenvalue, whose 1.7 is usually the nearer. HISS's rests on an extended curve. In HSE06 and HISS F_N–v_Ga(+1) changes its electronic state on the way to the conduction band, probably as its remaining hole hops to the carrier's atom."}, {"member": "F_N–O_N", "note": "+2 is never the stable charge. Its own record has further notes. HSE06's and r²SCAN's rest on an extended curve.", "HSE06": 0.07, "r²SCAN": 0.02}, {"member": "F_N–F_N", "note": "+1 is never the stable charge. Its own record has further notes. In F_N–F_N(+2), F has left its site. In F_N–F_N(+1), F has left its site. HSE06's, DD-r²SCAN's, HISS's and r²SCAN's rest on an extended curve."}, {"member": "Al_Ga–F_N", "note": "+1 is never the stable charge. Its own record has further notes. HSE06's, DD-r²SCAN's, HISS's and r²SCAN's rest on an extended curve.", "HSE06": 0.04, "DD-r²SCAN": 0.02, "HISS": 0.02}, {"member": "F_N–Si_Ga", "note": "+2 is never the stable charge. Its own record has further notes. HSE06's, DD-r²SCAN's and r²SCAN's rest on an extended curve.", "HSE06": 0.06, "r²SCAN": 0.02}, {"member": "F_N–P_N", "note": "+1 is never the stable charge. Its own record has further notes. HSE06's, DD-r²SCAN's, HISS's and r²SCAN's rest on an extended curve.", "HSE06": 0.07, "DD-r²SCAN": 0.03, "HISS": 0.03}, {"member": "F_N–S_N", "note": "+2 is never the stable charge. Its own record has further notes. DD-r²SCAN's and HISS's rest on an extended curve.", "r²SCAN": 0.04}, {"member": "F_N–Sc_Ga", "note": "+1 is never the stable charge. Its own record has further notes. HSE06's, DD-r²SCAN's, HISS's and r²SCAN's rest on an extended curve."}, {"member": "F_N–Mn_Ga", "note": "HSE06's and r²SCAN's rest on an extended curve."}, {"member": "F_N–Fe_Ga", "note": "Its own record has further notes. HSE06's, DD-r²SCAN's, HISS's and r²SCAN's rest on an extended curve."}, {"member": "F_N–Ge_Ga", "note": "+2 is never the stable charge. Its own record has further notes. HSE06's, DD-r²SCAN's and HISS's rest on an extended curve."}, {"member": "As_N–F_N", "note": "+1 is never the stable charge. Its own record has further notes. HSE06's, DD-r²SCAN's, HISS's and r²SCAN's rest on an extended curve.", "HSE06": 0.06, "DD-r²SCAN": 0.02, "HISS": 0.03}, {"member": "F_N–In_Ga", "note": "+1 is never the stable charge. HSE06's, DD-r²SCAN's, HISS's and r²SCAN's rest on an extended curve.", "HSE06": 0.01, "DD-r²SCAN": 0.0, "HISS": 0.0, "r²SCAN": 0.03}, {"member": "F_N–Sn_Ga", "note": "+2 is never the stable charge. HSE06's, DD-r²SCAN's and r²SCAN's rest on an extended curve."}]}, {"quantity": "the classical barrier to capturing a hole, in eV, where the level is in the gap and the curves give one under 2.5", "methods_and_checks": ["DFT, in supercells of 120 to 224 sites, with the screened hybrid HSE06, r²SCAN with 1/ε∞ of exact exchange (DD-r²SCAN), the middle-range hybrid HISS and plain r²SCAN. Each has its own band edges and its own curves, along the line between the two charges' minima. A small v is a vacancy. These missed their lab check: half of 16 in HSE06 were 0.12 to 2.3 eV where the measured activation energy is under 0.09, so a high one doesn't show that the real capture is slow."], "members": [{"member": "F_N", "note": "+1 is never the stable charge. Its own record has further notes."}, {"member": "F_N–v_Ga", "note": "Its own record has further notes. DD-r²SCAN's rests on an extended curve.", "HSE06": 0.01, "DD-r²SCAN": 0.01, "HISS": 0.02}, {"member": "F_N–O_N", "note": "+2 is never the stable charge. Its own record has further notes. r²SCAN's rests on an extended curve.", "r²SCAN": 0.01}, {"member": "F_N–F_N", "note": "+1 is never the stable charge. Its own record has further notes. In F_N–F_N(+2), F has left its site. In F_N–F_N(+1), F has left its site."}, {"member": "Al_Ga–F_N", "note": "+1 is never the stable charge. Its own record has further notes."}, {"member": "F_N–Si_Ga", "note": "+2 is never the stable charge. Its own record has further notes. DD-r²SCAN's rests on an extended curve.", "r²SCAN": 0.04}, {"member": "F_N–P_N", "note": "+1 is never the stable charge. Its own record has further notes.", "r²SCAN": 0.09}, {"member": "F_N–S_N", "note": "+2 is never the stable charge. Its own record has further notes. r²SCAN's rests on an extended curve.", "r²SCAN": 0.0}, {"member": "F_N–Sc_Ga", "note": "+1 is never the stable charge. Its own record has further notes."}, {"member": "F_N–Mn_Ga", "note": "DD-r²SCAN's and HISS's rest on an extended curve.", "HSE06": 0.0, "DD-r²SCAN": 0.02, "HISS": 0.0, "r²SCAN": 0.0}, {"member": "F_N–Fe_Ga", "note": "Its own record has further notes.", "HSE06": 0.05, "HISS": 0.05, "r²SCAN": 0.0}, {"member": "F_N–Ge_Ga", "note": "+2 is never the stable charge. Its own record has further notes.", "HSE06": 0.06, "r²SCAN": 0.0}, {"member": "As_N–F_N", "note": "+1 is never the stable charge. Its own record has further notes.", "r²SCAN": 0.07}, {"member": "F_N–In_Ga", "note": "+1 is never the stable charge."}, {"member": "F_N–Sn_Ga", "note": "+2 is never the stable charge.", "HSE06": 0.03, "r²SCAN": 0.01}]}]}